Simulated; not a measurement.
{"series": "Guests making the same hops into vacancies of amorphous Ti₄₂Si₈N₅₀, in which only the guest changes", "guest": "Mg", "host": "amorphous Ti₄₂Si₈N₅₀", "what": "One Mg atom on a site of Ti, hopping into a vacancy of that site's element beside it. A real glass needn't diffuse by vacancies, which can close up, above all when it's warm.", "method": "Plane-wave PAW DFT in our DFT code, in neutral cells at the host's own lattice, with a Gaussian smearing of 0.1 eV and no vibrational terms. r²SCAN relaxed the atoms to about 0.025 eV/Å, and ran climbing-image elastic bands to 0.06, at the one k-point (¼, ¼, ¼) and without the program's default test that a top has only one unstable direction. Its energies are single points with a search for lower electronic states, on a shifted 2×2×2 mesh, with a smooth cutoff centred on 510 eV, and are extrapolated to no smearing. PBEsol and RPBE have the same structures, scaled to the host's volume in that functional, with no relaxation or search of their own, so a very low barrier can come out negative. They start from r²SCAN's state, or for a foreign guest from V to Ni afresh, with a moment on it.", "search": "The learned potential PET-MAD-S 1.6 tried 24 random vacancies, each with up to three of its nearest like atoms. 20 stayed open at both ends of a hop with a barrier, and each took its easiest such hop. r²SCAN ran 12 of them for the host's own atom, and these are among those that it confirmed. So they aren't a fair sample of all its sites, and probably favour that atom over a guest. A guest starts from that atom's band. The potential also relaxed three bowed paths for it, and r²SCAN ran the lowest that went another way, if that was about as low. Other neighbours' hops, and the vacancy's way back round the guest, weren't tried.", "definitions": "The substitution energy is that of exchanging a host atom for the guest, with both elements as reservoirs. It and the binding count from any lower state to which the host relaxed once its atom was put back (host_settled_by_eV). A vacancy's formation energy is against its own element too. The binding is positive where the guest makes the vacancy cheaper to form. The barrier is the path's top over its start. The activation over the host's own atom is the guest's barrier, less that atom's on the same hop and less the binding. An element's reference is its crystal, relaxed in each functional: hexagonal close-packed Mg; hexagonal close-packed Ti. A rate is (kT/h) exp(−barrier/kT), with that prefactor assumed, for a guest that is already at the start. It ignores the hop back, and so is no rate of diffusion. Neighbours lie within 0.45 Å of the sum of the two covalent radii. Charges and volumes are Bader's, and are null where the program warned of unstable basins at or beside the guest, and for Be, whose charges proved erratic. Moments are Hirshfeld's, and in a host that is otherwise no magnet a small one on the cell alone may be an artefact. atoms_near lists those within 3.6 Å of the guest, by their x, y and z from it in Å. band is at the one k-point, and gives each image's distance of the guest from its start in Å, and its energy in eV. Of the other bands, an unfinished one was usually stopped as too high, so its top is no saddle, and one to no well ends under 0.05 eV below its top. band's_warnings are the program's own codes. estimated_change_at_a_relaxed_volume_eV comes from the pressures and the bulk modulus, and isn't included in any value.", "lab_check": "This sort of host hasn't been checked. In metallic glasses, changes between guests in the main method's mean activation over the host's own atom missed those in measured activation energies of diffusion by 105% of their size.", "known_errors": "Sites differ, and one guest's barriers in one host scatter by a median 60% of their mean. A missed path leaves a barrier too high. Twice as many bowed paths from another seed moved 48 barriers by a mean of 0.000 eV (0.0% of their mean size). Going from the one k-point to the mesh moved 1309 barriers of voids and vacancies by a mean of 0.05 eV (5% of their mean size), and a 3×3×3 mesh then moved 16 voids' barriers by a mean of 0.02 eV (1% of their mean size). VASP's r²SCAN, on the same structures, differed from 23 barriers by a mean of 0.005 eV (0.5% of their mean size). The test of a top's order left 13 voids' barriers unchanged, 12 of them in metallic glasses. Three more, in trial cells of nitrides, gave no comparison, as the repeat found a lower start. No larger cell was tried.", "the_host": {"cells": "3 periodic cells with no surface, chosen from four or five for a low energy and no strong Bragg peak, though so small a cell can be partly ordered or demixed. Learned potentials quenched them from the melt (NEP89, under 1 GPa, at about 100 and 400 K/ps; PET-MAD-S 1.6 at about 200 K/ps), with springs to keep hot anions from pairing. The learned PET-MAD-S 1.6 annealed each briefly and kept whichever of 560 or more local disturbances, swaps of unlike atoms among them, lowered it, and r²SCAN relaxed it to about zero stress. Such a glass can still settle further, and a deposited film can be more porous, less pure or crystalline.", "atoms_in_a_cell": {"N": 60, "Si": 10, "Ti": 50}, "in_r²SCAN_without_spin": {"density_g_cm3": 4.37, "one_cell's_rough_bulk_modulus_GPa": 180, "states_at_the_Fermi_level_per_eV_and_atom": 0.34, "mean_Bader_charges_e": {"N": -1.82, "Si": 1.97, "Ti": 1.79}}}, "over_the_hops": {"on_Ti_sites": {"substitution_energy_eV": {"count": 4, "mean": {"r²SCAN": 1.11, "PBEsol": 1.38, "RPBE": 1.1}, "r²SCAN's_range": [0.52, 1.48], "r²SCAN's_standard_error": 0.21, "methods'_agreement_beyond_0.05_eV": {"on_each_member's_sign": {"agree": 4, "disagree": 0}, "on_each_pair's_order": {"agree": 5, "disagree": 0, "too_close_to_tell": 1}}}, "activation_over_the_host's_own_atom_eV": {"count": 2, "mean": {"PBEsol": -0.63, "RPBE": -0.52}, "r²SCAN's_standard_error": 0.0, "methods'_agreement_beyond_0.05_eV": {"on_each_member's_sign": {"agree": 2, "disagree": 0}, "on_each_pair's_order": {"agree": 0, "disagree": 0, "too_close_to_tell": 1}}}}}, "hops": [{"hop": 1, "cell": 1, "between_sites_of": "Ti", "substitution_energy_eV": {"r²SCAN": 0.52, "PBEsol": 0.88, "RPBE": 0.56}, "activation_over_the_host's_own_atom_eV": {"r²SCAN": -0.6, "PBEsol": -0.78, "RPBE": -0.59}, "barrier_of_the_host's_own_atom_eV": {"r²SCAN": 1.4, "PBEsol": 1.41, "RPBE": 1.25}, "vacancy's_formation_energy_with_no_guest_eV": {"r²SCAN": 3.11, "PBEsol": 3.57, "RPBE": 2.77}, "in_r²SCAN": {"with_no_vacancy": {"distance_from_the_site_Å": 0.1, "neighbours": {"N": {"count": 4, "shortest_Å": 2.03, "mean_Å": 2.09}, "Si": {"count": 2, "shortest_Å": 2.86, "mean_Å": 2.89}, "Ti": {"count": 8, "shortest_Å": 2.83, "mean_Å": 3.13}}, "charge_e": 1.71, "volume_Å³": 4.9, "moment_μB": 0.0}, "at_the_start": {"neighbours": {"N": {"count": 4, "shortest_Å": 2.04, "mean_Å": 2.07}, "Si": {"count": 1, "shortest_Å": 2.91, "mean_Å": 2.91}, "Ti": {"count": 7, "shortest_Å": 2.94, "mean_Å": 3.11}}, "charge_e": 1.7, "volume_Å³": 5.0, "moment_μB": 0.0, "cell's_moment_μB": 0.6, "atoms_near": "N -1.25 -1.34 0.90; N 1.85 -0.92 0.04; N -0.89 0.20 -1.89; N 0.33 1.59 1.32; N 1.59 1.88 -1.25; Si 1.48 2.48 0.37; Ti 2.54 0.19 -1.48; Ti -1.14 -0.09 2.73; Ti 0.00 1.80 -2.47; Si -1.19 2.47 1.40; Ti -2.97 -0.78 0.21; Ti 1.49 -2.57 -0.97; N -1.53 2.73 -0.24; Ti -1.21 -3.01 -0.23; N -2.48 1.29 1.71; N 1.62 -1.27 -2.57; Ti -0.31 -1.24 -3.09; Ti 3.26 -0.43 1.17"}, "at_the_top": {"neighbours": {"N": {"count": 3, "shortest_Å": 1.93, "mean_Å": 1.98}, "Ti": {"count": 6, "shortest_Å": 2.69, "mean_Å": 3.06}}, "charge_e": 1.7, "volume_Å³": 5.4, "moment_μB": 0.0, "cell's_moment_μB": 0.6, "atoms_near": "N 1.59 -0.65 -0.87; N -1.73 -0.93 0.07; N -0.07 2.00 0.49; Ti -1.74 0.44 2.01; N 1.94 -0.32 2.10; N -0.78 -1.32 2.48; Ti 2.96 0.02 0.31; Ti 1.02 -2.21 -1.91; Si 1.08 2.89 -0.46; Ti 2.08 0.59 -2.32; Ti 1.18 1.87 2.32; N -1.34 0.69 -2.83; Ti -1.63 -2.62 -1.03; Si -1.58 2.89 0.53; N 1.23 2.32 -2.07; N -0.57 1.61 2.96; Ti -3.38 -0.38 -0.70; N -2.91 1.77 0.85"}, "moving_most_across_the_top": "the guest", "at_the_end": {"neighbours": {"N": {"count": 4, "shortest_Å": 2.02, "mean_Å": 2.08}, "Si": {"count": 1, "shortest_Å": 2.86, "mean_Å": 2.86}, "Ti": {"count": 8, "shortest_Å": 2.75, "mean_Å": 3.02}}, "charge_e": 1.69, "volume_Å³": 4.9, "moment_μB": 0.0, "cell's_moment_μB": 0.2}, "jump_Å": 2.34, "neighbours_left_behind": 7, "other_atoms_that_moved_over_1_Å": [], "band": [[0.0, 0.0], [0.3, 0.28], [1.1, 0.81], [1.4, 0.69], [1.9, 0.26], [2.2, 0.03], [2.3, -0.01]], "moved_with_spin": false, "rise_in_the_cell's_pressure_from_start_to_top_GPa": 0.46, "estimated_change_at_a_relaxed_volume_eV": {"barrier": 0.0}}}, {"hop": 2, "cell": 1, "between_sites_of": "Ti", "no_binding": "Beside the vacancy the guest led to an arrangement that is lower for the host's own atom too, and that gain would count as binding.", "doubts": ["Some of these results are doubtful; see the notes after them."], "substitution_energy_eV": {"r²SCAN": 1.36, "PBEsol": 1.67, "RPBE": 1.38}, "barrier_of_the_host's_own_atom_eV": {"r²SCAN": 1.17, "PBEsol": 1.16, "RPBE": 1.02}, "in_r²SCAN": {"with_no_vacancy": {"distance_from_the_site_Å": 0.1, "neighbours": {"N": {"count": 4, "shortest_Å": 1.94, "mean_Å": 2.03}, "Si": {"count": 1, "shortest_Å": 2.79, "mean_Å": 2.79}, "Ti": {"count": 7, "shortest_Å": 2.52, "mean_Å": 2.91}}, "charge_e": 1.69, "volume_Å³": 4.5, "moment_μB": 0.0, "cell's_moment_μB": 0.7}, "at_the_start": {"neighbours": {"N": {"count": 4, "shortest_Å": 1.93, "mean_Å": 2.04}, "Si": {"count": 1, "shortest_Å": 2.89, "mean_Å": 2.89}, "Ti": {"count": 6, "shortest_Å": 2.54, "mean_Å": 2.98}}, "charge_e": 1.69, "volume_Å³": 4.8, "moment_μB": 0.0, "atoms_near": "N -0.27 0.90 -1.69; N -0.07 -2.00 -0.18; N -1.47 1.04 0.92; N 2.08 0.39 0.66; Ti 1.61 -1.54 1.22; Ti -1.19 2.38 -0.72; N -0.02 -1.43 2.36; Si 2.52 1.05 -0.95; Ti -1.68 -0.40 2.38; Ti -1.66 -2.26 -1.27; N 0.54 3.03 0.43; Ti -0.56 2.43 2.04; Ti -1.80 0.34 -2.77; Ti 2.20 2.33 1.43; Ti 0.81 1.40 -3.14"}, "at_the_top": {"neighbours": {"N": {"count": 3, "shortest_Å": 1.87, "mean_Å": 2.02}, "Si": {"count": 1, "shortest_Å": 2.6, "mean_Å": 2.6}, "Ti": {"count": 5, "shortest_Å": 2.58, "mean_Å": 2.99}}, "charge_e": 1.68, "volume_Å³": 5.5, "moment_μB": 0.0, "atoms_near": "N -0.82 1.31 -1.06; N -0.64 -1.75 0.59; N 1.71 0.63 1.29; Ti 1.09 -1.23 1.99; Si 2.19 1.37 -0.31; N -2.02 1.37 1.65; Ti -2.19 -2.00 -0.56; N -1.49 -1.27 -2.33; Ti -1.70 2.54 0.08; Ti 0.28 1.73 -2.53; Ti -2.34 0.62 -2.07; N -0.49 -1.23 3.14; N 1.54 -0.07 -3.10; N 0.09 3.29 1.09; Ti 0.25 -3.47 0.20; N 1.25 -2.91 -1.54"}, "moving_most_across_the_top": "the guest", "at_the_end": {"neighbours": {"N": {"count": 5, "shortest_Å": 2.08, "mean_Å": 2.18}, "Si": {"count": 1, "shortest_Å": 2.57, "mean_Å": 2.57}, "Ti": {"count": 10, "shortest_Å": 2.82, "mean_Å": 3.04}}, "charge_e": 1.69, "volume_Å³": 4.6, "moment_μB": 0.0, "cell's_moment_μB": 0.1}, "jump_Å": 2.17, "neighbours_left_behind": 5, "other_atoms_that_moved_over_1_Å": [], "band": [[0.0, 0.0], [0.0, 0.0], [0.3, 0.19], [0.9, 0.62], [1.4, 0.27], [1.9, -0.42], [2.2, -0.69], [2.2, -0.76], [2.2, -0.66], [2.2, -0.74]], "band's_warnings": ["neb_end_point"], "moved_with_spin": false, "rise_in_the_cell's_pressure_from_start_to_top_GPa": 0.91, "estimated_change_at_a_relaxed_volume_eV": {"barrier": -0.01}}, "notes_on_the_results": {"doubts": ["At the start, a host atom lies over 1 Å from its place in the hop of the host's own atom."]}}, {"hop": 3, "cell": 2, "between_sites_of": "Ti", "no_barrier": "The guest hardly rests at its start, as its path rises by under 0.05 eV, on the band or in the single points.", "no_binding": "The pair falls from its start with hardly any barrier, so that is no resting place.", "substitution_energy_eV": {"r²SCAN": 1.48, "PBEsol": 1.71, "RPBE": 1.46}, "barrier_of_the_host's_own_atom_eV": {"r²SCAN": 0.87, "PBEsol": 0.89, "RPBE": 0.82}, "vacancy's_formation_energy_with_no_guest_eV": {"r²SCAN": 3.94, "PBEsol": 4.28, "RPBE": 3.41}, "in_r²SCAN": {"with_no_vacancy": {"distance_from_the_site_Å": 0.2, "neighbours": {"N": {"count": 6, "shortest_Å": 2.1, "mean_Å": 2.24}, "Ti": {"count": 8, "shortest_Å": 2.69, "mean_Å": 3.03}}, "charge_e": 1.72, "volume_Å³": 4.9, "moment_μB": 0.0, "cell's_moment_μB": 0.7}, "at_the_start": {"neighbours": {"N": {"count": 5, "shortest_Å": 2.01, "mean_Å": 2.23}, "Ti": {"count": 7, "shortest_Å": 2.87, "mean_Å": 3.09}}, "charge_e": 1.72, "volume_Å³": 5.4, "moment_μB": 0.0, "atoms_near": "N 0.79 -0.43 1.80; N -1.92 -0.42 -0.63; N 0.68 -1.22 -1.76; N -0.81 1.66 1.45; N 1.83 1.68 0.16; Ti 2.42 0.23 1.53; Ti -0.95 -0.94 -2.64; Ti 0.37 2.91 0.51; Ti -0.59 0.37 2.99; Ti 2.74 0.89 -1.33; N -0.71 -3.08 0.40; N -0.01 2.88 -1.38; Ti -2.37 -2.22 -0.41; N 3.20 -0.66 -0.16; Ti -2.74 1.27 1.27; Ti -3.05 0.74 -1.66; Ti 0.14 -3.32 -1.31"}}}, {"hop": 4, "cell": 3, "between_sites_of": "Ti", "doubts": ["At the start, the guest lies over 1 Å from its place in the hop of the host's own atom.", "Some of these results are doubtful; see the notes after them."], "substitution_energy_eV": {"r²SCAN": 1.1, "PBEsol": 1.26, "RPBE": 0.98}, "barrier_of_the_host's_own_atom_eV": {"r²SCAN": 0.74, "PBEsol": 0.69, "RPBE": 0.67}, "vacancy's_formation_energy_with_no_guest_eV": {"r²SCAN": 3.92, "PBEsol": 4.15, "RPBE": 3.42}, "in_r²SCAN": {"with_no_vacancy": {"distance_from_the_site_Å": 0.4, "neighbours": {"N": {"count": 3, "shortest_Å": 2.05, "mean_Å": 2.29}, "Si": {"count": 2, "shortest_Å": 2.72, "mean_Å": 2.84}, "Ti": {"count": 8, "shortest_Å": 3.09, "mean_Å": 3.28}}, "charge_e": 1.67, "volume_Å³": 5.8, "moment_μB": 0.0}, "at_the_start": {"neighbours": {"N": {"count": 4, "shortest_Å": 1.97, "mean_Å": 2.23}, "Si": {"count": 1, "shortest_Å": 2.87, "mean_Å": 2.87}, "Ti": {"count": 3, "shortest_Å": 2.86, "mean_Å": 3.17}}, "charge_e": 1.71, "volume_Å³": 5.8, "moment_μB": 0.0, "atoms_near": "N 0.71 -1.84 -0.04; N -0.42 0.74 2.11; N -1.82 -0.62 -1.23; N 1.54 1.71 0.67; Ti -0.41 2.51 1.31; Si -0.53 2.17 -1.81; Si -2.65 -1.50 -0.04; N -2.60 -1.00 1.60; N 2.95 -0.38 -1.26; Ti 2.61 -1.98 0.14; Ti -2.33 0.74 2.32; Si 0.50 -3.26 -0.92; Ti 3.33 1.02 0.21; Ti 1.56 3.07 -0.71; N -2.51 2.30 1.00"}, "at_the_top": {"neighbours": {"N": {"count": 4, "shortest_Å": 1.96, "mean_Å": 2.18}, "Ti": {"count": 4, "shortest_Å": 2.89, "mean_Å": 3.23}}, "charge_e": 1.71, "volume_Å³": 6.0, "moment_μB": 0.0, "cell's_moment_μB": 0.1, "atoms_near": "N 0.70 -1.83 -0.12; N -0.47 0.78 2.00; N 1.45 1.69 0.50; N -1.80 -0.55 -1.30; Ti -0.48 2.56 1.24; Si -2.67 -1.45 -0.14; N -2.64 -0.97 1.50; Ti 2.60 -1.94 0.06; N 2.93 -0.36 -1.37; Ti -2.38 0.78 2.22; Si -0.59 2.54 -2.16; Si 0.48 -3.24 -1.00; Ti 3.30 1.02 0.10; Ti 1.52 3.06 -0.82; N -2.56 2.32 0.90"}, "moving_most_across_the_top": "Si, 3.4 Å from the guest", "at_the_end": {"neighbours": {"N": {"count": 4, "shortest_Å": 2.02, "mean_Å": 2.08}, "Ti": {"count": 5, "shortest_Å": 2.95, "mean_Å": 3.23}}, "charge_e": 1.71, "volume_Å³": 5.8, "moment_μB": 0.0}, "jump_Å": 2.21, "neighbours_left_behind": 4, "other_atoms_that_moved_over_1_Å": [], "band": [[0.0, 0.0], [0.0, 0.03], [0.1, 0.25], [0.2, -0.12], [0.3, -0.22], [0.6, -0.14], [0.9, -0.11], [1.2, -0.15], [1.6, -0.4], [1.9, -0.78], [2.2, -0.94]], "moved_with_spin": false, "rise_in_the_cell's_pressure_from_start_to_top_GPa": 0.06, "estimated_change_at_a_relaxed_volume_eV": {"barrier": 0.0}}, "notes_on_the_results": {"doubts": ["For the host's own atom: The motion across the top is chiefly that of other atoms, so the barrier of the hopping atom's own step may differ."]}}], "run_times": ["r²SCAN relaxations and elastic bands in our DFT code, for a hop into a vacancy, 4 runs (119 atoms): 31 to 42 s each on one H200.", "searches for lower electronic states, and single points in r²SCAN, PBEsol and RPBE, in our DFT code, 6 runs (119 to 120 atoms): 40 to 140 s each on one H200.", "a search for paths on the learned potential PET-MAD-S 1.6, 4 runs (119 atoms): 327 to 527 s each on 4 vCPUs (Intel Xeon).", "r²SCAN relaxations and elastic bands in our DFT code, for a hop into a vacancy, 4 runs (119 atoms): 27 to 43 s each on one H100.", "searches for lower electronic states, and single points in r²SCAN, PBEsol and RPBE, in our DFT code, 9 runs (119 to 120 atoms): 41 to 151 s each on one H100.", "r²SCAN relaxations in our DFT code, of a guest on the host's site, 4 runs (120 atoms): 164 to 253 s each on 8 vCPUs (AMD EPYC, Intel Xeon).", "r²SCAN relaxation of an element's crystal in our DFT code, 2 runs (2 atoms): 7 to 12 s each on 8 vCPUs (AMD EPYC).", "PBEsol relaxation of an element's crystal in our DFT code, 2 runs (2 atoms): 6 to 8 s each on 8 vCPUs (AMD EPYC).", "RPBE relaxation of an element's crystal in our DFT code, 2 runs (2 atoms): 7 to 8 s each on 8 vCPUs (AMD EPYC)."]}